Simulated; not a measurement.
{"formula": "Hf2Ti4In3", "space_group": "C2/m", "property": "altermagnetism and spin splitting", "method": {"name": "r²SCAN", "program": "dft", "known_error": "Its classing of a given order agreed with a second analysis for all 137 antiferromagnets in our tests, so it is as sure as the calculated order and structure."}, "notes": ["The values leave out spin–orbit coupling.", "The remaining notes are on the crystal's structure and ground state.", "r²SCAN can give a metal moments that are too large, or that the real one lacks, and can choose the wrong order."], "caution": "The crystal's structure or ground state is in some doubt; see the notes after the results.", "values": {"is_altermagnet": false, "largest_spin_moment_within_a_sphere_μB": 1.06}, "structure": {"cell": {"a": 15.002, "b": 3.236, "c": 7.922, "beta": 111.78}, "sites": [["Hf", "4i", 0.3343, 0, 0.0011], ["Ti", "4i", 0.1987, 0, 0.3355], ["Ti", "4i", 0.4619, 0, 0.6689], ["In", "2a", 0, 0, 0], ["In", "4i", 0.1358, 0, 0.6564]], "relaxed_in": "r²SCAN", "starting_structure": "a calculated one from the Alexandria database"}, "ground_state": {"method": "r²SCAN", "program": "dft", "energy_above_hull_meV_per_atom": 27, "magnetic_order": "antiferromagnetic"}, "notes_on_the_results": {"notes": ["In the calculated order, spins are opposed in half of the Ti1–Ti2 pairs at 2.89 Å and in half of the Ti1–Ti1 pairs at 2.97 Å. An element's sites are numbered as they come in the structure. The real crystal's pattern can be another.", "It isn't an altermagnet, since a translation takes one spin's atoms to the other's, which makes the two spins' bands the same at every k-point. None of the orders that were searched is one.", "The remaining notes are on the crystal's structure and ground state.", "In its magnetic order, a distortion strains the crystal by up to 0.4% and shifts atoms by up to 0.01 Å, which is averaged out in the structure that is given."]}}